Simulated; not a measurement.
{"formula": "MgCd3O4", "space_group": "P-43m", "property": "point defect", "of": {"defect": "Li on Cd's site"}, "method": {"name": "HSE06 supercell at one k-point, with the atoms held where r²SCAN left them after a search in PBEsol, and corrected for its size", "program": "VASP 6.6.1, with our DFT code for the band gap and the permittivities, and pydefect 0.10.1 for the correction", "known_error": "Only two deep acceptors' levels were checked, which were 0.06 and 0.13 eV deeper than measured; it binds localised holes less deeply than our study in r²SCAN, by up to 2 eV in the widest gaps."}, "notes": ["This Li has no valence electron left to give once the defect's charge is −1, so at +1 the further holes are on the host's atoms. Only the nearest neighbours are listed, so longer bonds may be left out.", "The remaining notes are on the crystal's structure and ground state.", "The gap of an oxide of Zn, Cd, In or tetravalent Sn in r²SCAN is often half the real one."], "caution": "Some of these results are doubtful; see the notes after them.", "values": {"host_band_gap_eV": 1.83, "stable_charges": [1, -1], "transition_levels": [{"charges": "+1/-1", "above_valence_band_eV": 0.62, "below_conduction_band_eV": 1.21}]}, "structure": {"cell": {"a": 4.938}, "sites": [["Mg", "1a", 0, 0, 0], ["Cd", "3c", 0, 0.5, 0.5], ["O", "4e", 0.2315, 0.2315, 0.2315]], "relaxed_in": "r²SCAN", "starting_structure": "a calculated one from the Alexandria database"}, "ground_state": {"method": "r²SCAN", "program": "our DFT code", "energy_above_hull_meV_per_atom": 110, "magnetic_order": "none"}, "notes_on_the_results": {"notes": ["Charges from +3 to −1 were calculated, in a supercell of 64 atoms whose images lie 9.9 Å apart. There, at one mean-value k-point, away from Γ, VASP relaxed 15 defect structures with PBEsol, and then, with r²SCAN, the best at each charge that the defect held. A relaxation stops, often at its first step in the second functional, once it is predicted to gain under 4 meV more in the first or 8 meV in the second, and that gain is counted. One that runs out of steps may have up to 50 meV left. The size correction (after Kumagai and Oba) uses a static permittivity of 9.4.", "VASP then ran HSE06 on three of the defect's structures and on the perfect cell, with the atoms held. Those are the states that were stable in r²SCAN or might become so, and the hybrid hasn't tested any other charge. The valence-band top is the perfect cell's highest level, moved by r²SCAN's step from its k-point to the true top, and the gap of 1.8 eV is HSE06's by our DFT code.", "As the Fermi level rises through the gap, the defect's charge goes from +1 to −1. (+1/−1) lies 0.62 eV above the valence-band top and 1.21 eV below the conduction-band bottom. It takes more than one electron at once (negative U), and there the charge 0 lies 0.13 eV higher.", "Counting from the valence-band top, the study from r²SCAN's energies, in the same gap, has (+1/0) unsettled at 0.36 eV; (0/−1) at 0.61 eV. That study's energy at a charge of 0 isn't plain r²SCAN's, whose self-interaction tends to spread a carrier. The trapped hole's energy is taken from its orbital, as calculated in the same structure without that carrier.", "At a charge of −1, it has 4 O at 2.06 Å, where Cd had 4 O at 2.20 Å. At a charge of +1, it has 4 O at 1.93 to 2.00 Å, where Cd had 4 O at 2.20 Å, and lies 0.3 Å off the site, and 2 O atoms have moved 1.0 Å off their sites, and two O have formed a bond of 1.53 Å.", "At a charge of +1, HSE06 leaves a force of 0.8 eV/Å, net of any in the perfect cell, on an atom, so that state might gain up to some tenths of an eV by relaxing. With self-interaction taken out, the study in r²SCAN traps a hole 0.61 eV from the valence-band top, at a charge of 0. Methods can differ by half an eV or more on such a carrier, even on one structure.", "The remaining notes are on the crystal's structure and ground state.", "Another structure of this formula, one built by analogy with a form of CaCd₃O₄, in space group Cmmm, lies 49 meV per atom below the crystal."]}, "run_times": {"this_property": ["Our DFT code, r²SCAN single point (8 atoms, 5×5×5 k-mesh): 4 s on 4 vCPUs (AMD EPYC 9R45).", "Our DFT code, HSE06 single point (8 atoms, 128 k-points): 15 s on 16 vCPUs (AMD EPYC).", "Our DFT code, HSE06 single point with band energies (8 atoms, 128 k-points, bands at 1 k-point): 24 s on 16 vCPUs (AMD EPYC).", "Our DFT code, r²SCAN single point with band energies (8 atoms, 256 k-points, bands at 4 k-points): 8 s on 4 vCPUs (AMD EPYC).", "Our DFT code, r²SCAN DFPT Γ-point phonons, permittivity and Born charges with their ground state (8 atoms, 256 k-points, further k-points of its own for the field's response): 47 s on 16 vCPUs (AMD EPYC).", "pydefect, finite-size charge corrections, 21 runs: 1 to 3 s each on 4 vCPUs, summing to 47 s.", "Its runs, timed or not, include those on the perfect crystal, and the semilocal search for the defect's structures."]}}